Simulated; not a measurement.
{"formula": "Cu3VSe4", "space_group": "P-43m", "property": "effective masses", "method": {"name": "r²SCAN without spin–orbit coupling or phonons, as the bare bands' conductivity masses, averaged over each edge's carriers at 300 K", "program": "The DFT code and BoltzTraP2 26.3.1"}, "notes": ["The distance to the next band is the least at one k-point, among the states within 0.1 eV of the edge.", "Spin–orbit coupling splits a degenerate valence top, and in our tests on nine cubic crystals made the holes' density-of-states mass 1.8 times lighter.", "The remaining notes are on the crystal's structure and ground state.", "r²SCAN puts Cu's and Ag's filled d levels too high, so such a compound's gap is typically 0.6 to 1.1 eV too narrow, and can close."], "caution": "Some of these results are doubtful; see the notes after them.", "structure": {"cell": {"a": 5.582}, "sites": [["Cu", "3c", 0, 0.5, 0.5], ["V", "1b", 0.5, 0.5, 0.5], ["Se", "4e", 0.2572, 0.2572, 0.2572]], "relaxed_in": "r²SCAN", "starting_structure": "a calculated one from the Materials Project"}, "values": {"electron_mass_mₑ": 2.0, "electron_density_of_states_mass_mₑ": 4.1, "effective_density_of_conduction_states_at_300_K_per_cm3": 2.1e+20, "conduction_bottom_at": "X", "distance_to_the_next_conduction_band_eV": 0.05, "hole_mass_mₑ": 0.76, "hole_density_of_states_mass_mₑ": 1.8, "effective_density_of_valence_states_at_300_K_per_cm3": 6.2e+19, "valence_top_at": "R", "distance_to_the_next_valence_band_eV": 0.0}, "ground_state": {"method": "r²SCAN", "program": "dft", "energy_above_hull_meV_per_atom": 0, "magnetic_order": "none"}, "notes_on_the_results": {"notes": ["Three bands meet at the valence top.", "The gap of these bands, 0.99 eV, is well under HSE06's with spin–orbit coupling, 1.71, so their edges may be other states than the real ones, or have other shapes."], "on_the_method": {"known_error": "These bands' gap is far from HSE06's, which our tests don't cover, and a light band's mass can then be off by a factor of two or more."}}, "run_times": {"this_property": ["r²SCAN single point with band energies, 4 runs (8 atoms, 128 k-points): from 17 s (bands at 24 k-points) to 63 s (bands at 156 k-points) on 4 vCPUs (Intel Xeon), summing to 2.4 min.", "r²SCAN single point with band energies, 2 runs (8 atoms, 128 k-points, bands at 320 k-points): 27 to 36 s each on 16 vCPUs.", "BoltzTraP2, band interpolation and Boltzmann transport (8 atoms, 6 bands, 280 irreducible k-points): 18 s on 4 vCPUs (Intel Xeon).", "Together these used 28 vCPU-minutes."]}}